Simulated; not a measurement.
{"formula": "Co3Pt", "space_group": "Pmmm", "property": "magnetic ground state among collinear orders", "method": {"name": "r²SCAN", "program": "dft", "known_error": "On metals of V to Ni other than oxides and halides in our tests, it told rightly whether a magnet has a net moment or is an antiferromagnet in 82 of 96, made strong magnets' net moments 14% too large on average, and gave moments to 13 of 22 that have no magnetic order. Its competing phases and elements may have used any of our builds. Put on one zero, their energies agreed within 0.13 meV per atom in nine of ten, but about one magnetic run in fifty ended in another state."}, "notes": ["The moments are spins alone, and a site's is that within a sphere whose radius is about 0.4 of its atom's shortest bond.", "A label such as Co1 counts that element's sites, in the structure's order.", "The values with spin–orbit coupling rest on a further run, with no atom moved and the spins started along c. All the others leave it out.", "Moments that are too large can reverse the polarisation's sign, as they do in iron.", "r²SCAN puts the magnetic metals Cr, Fe and Co too low in energy beside many of their compounds, so one that has been made can seem unstable, most of all where that element is among its competing phases.", "In our tests r²SCAN made most magnetic metals' net moments too large, a few by over half. A weak moment can be several times too large, and even a large one may not be real."], "caution": "Some of these results are doubtful; see the notes after them.", "structure": {"cell": {"a": 2.654, "b": 3.449, "c": 5.297}, "sites": [["Co", "1a", 0, 0, 0], ["Co", "2t", 0.5, 0.5, 0.2228], ["Pt", "1c", 0, 0, 0.5]], "relaxed_in": "r²SCAN", "starting_structure": "a calculated one from the Alexandria database"}, "values": {"magnetic_order": "ferromagnetic", "kind_of_order_is_decided_in_this_method": true, "net_moment_μB_per_formula_unit": 6.23, "magnetisation_T": 1.5, "site_moments_μB": {"Co1": 1.99, "Co2": 2.11, "Pt": 0.37}, "spin_polarisation_at_fermi_level_percent": -68, "with_spin_orbit": {"sizes_of_spin_moments_μB": {"Co": {"from": 1.99, "to": 2.11}, "Pt": 0.36}, "net_spin_moment_μB_per_formula_unit": 6.21}, "without_it_on_the_same_k_points": {"sizes_of_spin_moments_μB": {"Co": {"from": 1.99, "to": 2.11}, "Pt": 0.37}, "net_spin_moment_μB_per_formula_unit": 6.23}, "list_of_orders": [{"order": "parallel spins", "energy_meV_per_magnetic_atom": 0}, {"order": "spins opposed in none of the Co2–Co2 pairs at 2.36 Å, none of the Co1–Co2 pairs at 2.48 Å, none of the Co1–Co1 pairs at 2.65 Å and all of the Co2–Co2 pairs at 2.93 Å", "energy_meV_per_magnetic_atom": 48}, {"order": "spins opposed in none of the Co2–Co2 pairs at 2.36 Å, half of the Co1–Co2 pairs at 2.48 Å, none of the Co1–Co1 pairs at 2.65 Å and all of the Co2–Co2 pairs at 2.93 Å", "energy_meV_per_magnetic_atom": 206}, {"order": "spins opposed in all of the Co2–Co2 pairs at 2.36 Å, half of the Co1–Co2 pairs at 2.48 Å, none of the Co1–Co1 pairs at 2.65 Å and all of the Co2–Co2 pairs at 2.93 Å", "energy_meV_per_magnetic_atom": 288}]}, "measured": ["Measured on Co3Pt (phase not stated): saturation magnetisation 1.382 T.", "Measured on Co3Pt (hexagonal, P63/mmc): saturation magnetisation 1.382 T.", "Measured on Co3Pt (hexagonal, P63/mmc): saturation magnetisation 1.38 T (298 K)."], "ground_state": {"method": "r²SCAN", "program": "dft", "energy_above_hull_meV_per_atom": 62}, "notes_on_the_results": {"notes": ["By their coarse meshes of k-points, the list's energies can be several meV off.", "The polarisation is averaged over about 0.1 eV, and is negative since it favours the minority spin.", "The crystal lies 62 meV per atom above another structure of this formula, one from the Materials Project in space group P6_3/mmc.", "This is the lowest state found from 19 collinear starts. The list's distances and energies, per Co, are from rougher runs with fewer k-points, on the structure relaxed from parallel spins. With the two compared states relaxed and with the full k-points, the best other state lies 42 meV per Co higher. The list leaves out further states, from +214 up."]}}